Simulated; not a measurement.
{"formula": "NaHgCl3", "space_group": "Pnma", "property": "Seebeck coefficient against doping and temperature", "of": {"carriers": "electrons"}, "method": {"name": "Boltzmann equation at a constant relaxation time, on r²SCAN's bands with spin–orbit coupling and without rVV10", "program": "The DFT code and BoltzTraP2 26.3.1", "known_error": "In our only tests with gaps over 1 eV in r²SCAN, on three oxides and TiCoSb, whose gaps reach 2.2 eV, it fell short of all 14 measured coefficients, typically by a third. Our checks add no k-points between the lines that a note describes, so a value can occasionally be off by several times what they show, above all where many bands cross near an edge, as in a supercell."}, "notes": ["Each mass is that of one parabolic band with as many electrons and the same conductivity or Seebeck coefficient.", "The values without an axis are for grains of all orientations side by side.", "While one sign of carrier conducts, the coefficient depends on how the relaxation time changes with energy, and not on its length. The second set of values has scattering in proportion to the density of states, which in doped crystals missed measurements by more, nearly always falling short, and sometimes had the wrong sign.", "The highest power factor is sought among the dopings of 10¹⁷ to 10²¹ per cm³ that give the coefficient the carriers' own sign, and leave the Fermi level within 0.5 eV of the gap.", "Doping only moves the Fermi level in the static crystal's bands, which is crude at 10²¹ per cm³. Phonon drag and polarons are left out, and whether the crystal can be so doped or so heated isn't calculated.", "The remaining notes are on the crystal's structure and ground state.", "The gap of a halide in r²SCAN+rVV10 is typically 25 to 35% too narrow, by our tests."], "caution": "The crystal's structure or ground state is in some doubt; see the notes after the results.", "structure": {"cell": {"a": 8.219, "b": 4.063, "c": 15.493}, "sites": [["Na", "4c", 0.1287, 0.25, 0.0985], ["Hg", "4c", 0.1542, 0.25, 0.406], ["Cl", "4c", 0.1111, 0.25, 0.9151], ["Cl", "4c", 0.1478, 0.25, 0.5628], ["Cl", "4c", 0.5418, 0.25, 0.2327]], "relaxed_in": "r²SCAN+rVV10", "starting_structure": "a calculated one from the Materials Project"}, "values": {"net_doping_per_cm3": [1e+18, 1e+19, 1e+20, 1e+21], "seebeck_coefficient_microvolt_per_K": {"300 K": [-424, -232, -80, -19], "600 K": [-516, -320, -142, -32], "900 K": [-570, -372, -185, -45]}, "seebeck_coefficient_with_scattering_by_density_of_states_microvolt_per_K": {"300 K": [-376, -186, -48, 7], "600 K": [-462, -267, -93, 14], "900 K": [-512, -315, -129, 13]}, "seebeck_coefficient_by_axis_microvolt_per_K": {"a": {"300 K": [-425, -233, -81, -20], "600 K": [-518, -322, -144, -30], "900 K": [-572, -375, -187, -39]}, "b": {"300 K": [-425, -233, -81, -23], "600 K": [-518, -322, -144, -44], "900 K": [-574, -377, -191, -63]}, "c": {"300 K": [-423, -231, -79, null], "600 K": [-513, -317, -138, null], "900 K": [-564, -366, -178, null]}}, "conductivity_over_relaxation_time_1e18_per_ohm_m_s": {"300 K": [0.046, 0.46, 4.2, 25], "600 K": [0.043, 0.42, 4.0, 23], "900 K": [0.039, 0.38, 3.6, 21]}, "conductivity_over_relaxation_time_by_axis_1e18_per_ohm_m_s": {"a": {"300 K": [0.043, 0.43, 4.0, 25], "600 K": [0.04, 0.4, 3.8, 23], "900 K": [0.037, 0.36, 3.5, 21]}, "b": {"300 K": [0.045, 0.44, 4.1, 27], "600 K": [0.042, 0.41, 3.9, 26], "900 K": [0.038, 0.38, 3.6, 24]}, "c": {"300 K": [0.051, 0.5, 4.6, null], "600 K": [0.046, 0.46, 4.2, null], "900 K": [0.041, 0.41, 3.8, null]}}, "fermi_level_above_the_conduction_band_bottom_eV": {"300 K": [-0.06, 0.0, 0.12, 0.46], "600 K": [-0.18, -0.06, 0.1, 0.45], "900 K": [-0.33, -0.14, 0.06, 0.43]}, "conductivity_mass_in_electron_masses": {"300 K": [0.61, 0.62, 0.67, 1.1], "600 K": [0.66, 0.66, 0.71, 1.2], "900 K": [0.73, 0.73, 0.78, 1.3]}, "seebeck_mass_in_electron_masses": {"300 K": [0.58, 0.58, 0.6, 0.62], "600 K": [0.6, 0.6, 0.61, 0.53], "900 K": [0.6, 0.6, 0.61, 0.5]}, "highest_power_factor_over_relaxation_time_1e10_W_per_m_K2_s": {"300 K": 3.0, "600 K": 7.9, "900 K": 13}, "doping_at_that_power_factor_per_cm3": {"300 K": 4e+19, "600 K": 1e+20, "900 K": 1e+20}, "seebeck_coefficient_at_that_power_factor_microvolt_per_K": {"300 K": -139, "600 K": -144, "900 K": -157}, "gap_of_these_bands_eV": 3.05}, "ground_state": {"method": "r²SCAN+rVV10", "program": "dft", "energy_above_hull_meV_per_atom": 46, "magnetic_order": "none"}, "notes_on_the_results": {"notes": ["The bands have a gap of 3.05 eV, against a gap of 3.09 eV without spin–orbit coupling.", "The sums count the calculated bands' states within 1.2 eV of the band edges, with BoltzTraP2's limit on the Fermi function's argument (fd._FD_XMAX) set to 60. For the second set, our script finds the mean squared velocity at each energy in bins of 0.005 meV, on up to eight randomly shifted k-meshes.", "BoltzTraP2 interpolated the bands from 315 k-points that symmetry leaves distinct, and misses further points near the edges by about 1 meV. The crystal's lattice planes lie up to 15.5 Å apart, so each k-point near a band edge was put on a line of 16 across the zone, at right angles to those planes. As a check, the sums were repeated with lines of half as many, and with a Fourier series that is smoother from one line to the next, each time with other random shifts. That changes the given tables of Seebeck coefficients and conductivities by 5% or less, with a coefficient's size taken as at least 86 μV/K and at most 500. Any that it changes by over 5%, or doesn't give, is null, as is an axis's coefficient wherever its conductivity is. So is any mass or power factor that rests on one, or itself changes by over 10%, or whose best doping isn't settled.", "The remaining notes are on the crystal's structure and ground state.", "The crystal's relaxation moved far from the starting structure."]}, "run_times": {"this_property": ["r²SCAN single point, 2 runs (20 atoms): 19 s (16 k-points) and 36 s (80 k-points) on 4 vCPUs (AMD EPYC).", "r²SCAN single point with band energies (20 atoms, 16 k-points, bands at 44 k-points): 12 s on 16 vCPUs (AMD EPYC).", "r²SCAN single point with band energies, 2 runs (20 atoms, 16 k-points): 17 s (bands at 7 k-points) and 19 s (bands at 8 k-points) on 4 vCPUs (AMD EPYC).", "r²SCAN+SOC single point with band energies, 3 runs (20 atoms, 16 k-points): from 39 s (bands at 24 k-points) to 1.7 min (bands at 74 k-points) on 16 vCPUs (Intel Xeon), summing to 3.1 min.", "r²SCAN+SOC single point with band energies, 2 runs (20 atoms, 16 k-points, bands at 116 k-points): 3.0 to 3.8 min each on 16 vCPUs (Intel Xeon).", "BoltzTraP2, band interpolation and Boltzmann transport, 3 runs (20 atoms, 25 bands): from 20 s (171 irreducible k-points) to 34 s (315 irreducible k-points) on 4 vCPUs (AMD EPYC), summing to 77 s.", "Together these used 2.9 vCPU-hours."]}}